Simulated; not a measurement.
{"formula": "CaNi(AsO4)(OH)", "space_group": "P2_12_12_1", "property": "infrared spectrum", "method": {"name": "r²SCAN+U (U = 2.4 eV on Ni), from the harmonic vibrations at Γ and the Born charges, with those charges from Berry phases, and with the electronic permittivity in HSE06", "program": "dft", "known_error": "In our tests of r²SCAN on 200 measured infrared and Raman lines of 41 crystals, half of the frequencies were within 1.6% and nine in ten within 7%, soft ones worst, but no intensity was compared with a measurement; none of those tests was on a magnet."}, "notes": ["In our tests HSE06's electronic permittivity was 5% below the measured one in MnO, and 7 to 25% below PBEsol+U's in four oxides.", "By symmetry, the optical modes are 27A, seen in Raman spectra alone; and 26B1 + 26B2 + 26B3, seen in both Raman and infrared spectra.", "Only a few kinds of bond are examined in naming a mode's motion, so it may also stretch others.", "The lines are at their harmonic, transverse frequencies. Stability away from Γ wasn't calculated. Intensities are areas, averaged over directions and for a mole of the formula as it's written. A relative one has the largest as 100, and is null where symmetry forbids the line. Brackets give the direction of the field that is absorbed. Only the main shares of the kinetic energy are given.", "Harmonic stretches of bonds to H lie several per cent above the real ones.", "The remaining notes are on the crystal's structure and ground state.", "In our tests on oxides of divalent Mn or Ni, the gap in r²SCAN with a U was mostly too narrow, by up to 1.8 eV.", "r²SCAN+U can choose the wrong magnetic order, or give one to a crystal that really has none."], "values": {"infrared_active_lines": 78, "strongest_line_cm-1": 3500, "its_intensity_km_per_mol": 1168, "total_intensity_km_per_mol": 5681, "highest_polar_longitudinal_frequency_cm-1": 3528, "lines": [{"frequency_cm-1": 100, "symmetry": "B1 (∥ c)", "relative_intensity": 0, "raman_active": true, "kinetic_energy": "O 34%, Ca 26%, Ni 20%"}, {"frequency_cm-1": 101, "symmetry": "A", "relative_intensity": null, "raman_active": true, "kinetic_energy": "As 47%, O 35%, Ca 16%", "motion": "shifts AsO₄ groups"}, {"frequency_cm-1": 114, "symmetry": "B1 (∥ c)", "relative_intensity": 0, "raman_active": true, "kinetic_energy": "As 28%, Ca 28%, O 26%"}, {"frequency_cm-1": 117, "symmetry": "B3 (∥ a)", "relative_intensity": 0, "raman_active": true, "kinetic_energy": "O 51%, As 29%"}, {"frequency_cm-1": 121, "symmetry": "A", "relative_intensity": null, "raman_active": true, "kinetic_energy": "O 37%, Ni 29%, Ca 27%"}, {"frequency_cm-1": 121, "symmetry": "B2 (∥ b)", "relative_intensity": 0, "raman_active": true, "kinetic_energy": "O 29%, As 28%, Ca 25%"}, {"frequency_cm-1": 125, "symmetry": "A", "relative_intensity": null, "raman_active": true, "kinetic_energy": "Ni 39%, O 37%"}, {"frequency_cm-1": 140, "symmetry": "A", "relative_intensity": null, "raman_active": true, "kinetic_energy": "Ca 50%, O 22%"}, {"frequency_cm-1": 143, "symmetry": "B3 (∥ a)", "relative_intensity": 1, "raman_active": true, "kinetic_energy": "Ni 46%, Ca 32%"}, {"frequency_cm-1": 148, "symmetry": "B3 (∥ a)", "relative_intensity": 0, "raman_active": true, "kinetic_energy": "O 44%, Ni 36%, As 16%"}, {"frequency_cm-1": 150, "symmetry": "B2 (∥ b)", "relative_intensity": 3, "raman_active": true, "kinetic_energy": "Ca 80%"}, {"frequency_cm-1": 150, "symmetry": "A", "relative_intensity": null, "raman_active": true, "kinetic_energy": "Ni 52%, O 24%, As 22%"}, {"frequency_cm-1": 152, "symmetry": "B1 (∥ c)", "relative_intensity": 1, "raman_active": true, "kinetic_energy": "As 43%, O 30%, Ni 16%", "motion": "shifts AsO₄ groups"}, {"frequency_cm-1": 154, "symmetry": "A", "relative_intensity": null, "raman_active": true, "kinetic_energy": "Ca 40%, O 24%, As 24%"}, {"frequency_cm-1": 155, "symmetry": "B2 (∥ b)", "relative_intensity": 0, "raman_active": true, "kinetic_energy": "As 54%, O 36%", "motion": "shifts AsO₄ groups"}, {"frequency_cm-1": 168, "symmetry": "B2 (∥ b)", "relative_intensity": 2, "raman_active": true, "kinetic_energy": "Ca 68%"}, {"frequency_cm-1": 168, "symmetry": "B3 (∥ a)", "relative_intensity": 0, "raman_active": true, "kinetic_energy": "Ni 63%, O 21%"}, {"frequency_cm-1": 169, "symmetry": "A", "relative_intensity": null, "raman_active": true, "kinetic_energy": "Ca 41%, O 23%, Ni 22%"}, {"frequency_cm-1": 179, "symmetry": "B3 (∥ a)", "relative_intensity": 0, "raman_active": true, "kinetic_energy": "O 43%, Ni 35%, As 19%"}, {"frequency_cm-1": 180, "symmetry": "A", "relative_intensity": null, "raman_active": true, "kinetic_energy": "Ni 53%, O 26%, As 18%"}, {"frequency_cm-1": 185, "symmetry": "B1 (∥ c)", "relative_intensity": 0, "raman_active": true, "kinetic_energy": "Ca 45%, O 31%"}, {"frequency_cm-1": 186, "symmetry": "B3 (∥ a)", "relative_intensity": 2, "raman_active": true, "kinetic_energy": "Ca 59%, O 26%"}, {"frequency_cm-1": 187, "symmetry": "B2 (∥ b)", "relative_intensity": 3, "raman_active": true, "kinetic_energy": "O 40%, Ni 23%, As 20%"}, {"frequency_cm-1": 201, "symmetry": "B3 (∥ a)", "relative_intensity": 5, "raman_active": true, "kinetic_energy": "O 45%, Ca 25%, Ni 17%"}, {"frequency_cm-1": 202, "symmetry": "B2 (∥ b)", "relative_intensity": 1, "raman_active": true, "kinetic_energy": "O 65%, Ca 18%", "motion": "turns AsO₄ groups"}, {"frequency_cm-1": 202, "symmetry": "B1 (∥ c)", "relative_intensity": 0, "raman_active": true, "kinetic_energy": "O 54%, Ni 24%"}, {"frequency_cm-1": 208, "symmetry": "B1 (∥ c)", "relative_intensity": 0, "raman_active": true, "kinetic_energy": "O 48%, Ca 36%"}, {"frequency_cm-1": 209, "symmetry": "A", "relative_intensity": null, "raman_active": true, "kinetic_energy": "O 49%, Ni 26%, Ca 21%"}, {"frequency_cm-1": 211, "symmetry": "B2 (∥ b)", "relative_intensity": 4, "raman_active": true, "kinetic_energy": "Ni 51%, O 33%"}, {"frequency_cm-1": 216, "symmetry": "A", "relative_intensity": null, "raman_active": true, "kinetic_energy": "Ca 51%, O 32%"}, {"frequency_cm-1": 217, "symmetry": "B1 (∥ c)", "relative_intensity": 3, "raman_active": true, "kinetic_energy": "Ca 48%, Ni 28%, O 15%"}, {"frequency_cm-1": 217, "symmetry": "B3 (∥ a)", "relative_intensity": 6, "raman_active": true, "kinetic_energy": "Ca 45%, O 36%"}, {"frequency_cm-1": 222, "symmetry": "B3 (∥ a)", "relative_intensity": 14, "raman_active": true, "kinetic_energy": "O 38%, Ca 31%, As 16%"}, {"frequency_cm-1": 224, "symmetry": "B1 (∥ c)", "relative_intensity": 0, "raman_active": true, "kinetic_energy": "O 70%", "motion": "turns AsO₄ groups"}, {"frequency_cm-1": 224, "symmetry": "B2 (∥ b)", "relative_intensity": 0, "raman_active": true, "kinetic_energy": "O 72%, Ca 20%", "motion": "turns AsO₄ groups"}, {"frequency_cm-1": 230, "symmetry": "B3 (∥ a)", "relative_intensity": 0, "raman_active": true, "kinetic_energy": "Ca 47%, O 38%"}, {"frequency_cm-1": 235, "symmetry": "A", "relative_intensity": null, "raman_active": true, "kinetic_energy": "O 76%, Ca 16%", "motion": "turns AsO₄ groups"}, {"frequency_cm-1": 252, "symmetry": "B1 (∥ c)", "relative_intensity": 19, "raman_active": true, "kinetic_energy": "Ni 43%, O 35%"}, {"frequency_cm-1": 262, "symmetry": "B2 (∥ b)", "relative_intensity": 0, "raman_active": true, "kinetic_energy": "O 37%, Ni 30%, Ca 18%"}, {"frequency_cm-1": 270, "symmetry": "B2 (∥ b)", "relative_intensity": 2, "raman_active": true, "kinetic_energy": "Ni 62%, O 19%, Ca 15%"}, {"frequency_cm-1": 276, "symmetry": "B1 (∥ c)", "relative_intensity": 5, "raman_active": true, "kinetic_energy": "Ni 46%, Ca 33%, O 19%"}, {"frequency_cm-1": 303, "symmetry": "B2 (∥ b)", "relative_intensity": 2, "raman_active": true, "kinetic_energy": "O 90%", "motion": "turns AsO₄ groups"}, {"frequency_cm-1": 320, "symmetry": "A", "relative_intensity": null, "raman_active": true, "kinetic_energy": "O 84%", "motion": "stretches Ni–O"}, {"frequency_cm-1": 328, "symmetry": "B1 (∥ c)", "relative_intensity": 0, "raman_active": true, "kinetic_energy": "O 97%", "motion": "turns AsO₄ groups"}, {"frequency_cm-1": 328, "symmetry": "B3 (∥ a)", "relative_intensity": 0, "raman_active": true, "kinetic_energy": "O 91%", "motion": "bends AsO₄ groups"}, {"frequency_cm-1": 328, "symmetry": "A", "relative_intensity": null, "raman_active": true, "kinetic_energy": "O 87%", "motion": "bends AsO₄ groups"}, {"frequency_cm-1": 332, "symmetry": "B3 (∥ a)", "relative_intensity": 0, "raman_active": true, "kinetic_energy": "O 86%", "motion": "stretches Ni–O"}, {"frequency_cm-1": 343, "symmetry": "B2 (∥ b)", "relative_intensity": 9, "raman_active": true, "kinetic_energy": "O 82%", "motion": "bends AsO₄ groups"}, {"frequency_cm-1": 345, "symmetry": "B1 (∥ c)", "relative_intensity": 2, "raman_active": true, "kinetic_energy": "O 87%", "motion": "bends AsO₄ groups"}, {"frequency_cm-1": 349, "symmetry": "A", "relative_intensity": null, "raman_active": true, "kinetic_energy": "O 89%", "motion": "bends AsO₄ groups"}, {"frequency_cm-1": 363, "symmetry": "B2 (∥ b)", "relative_intensity": 11, "raman_active": true, "kinetic_energy": "O 90%", "motion": "bends AsO₄ groups"}, {"frequency_cm-1": 368, "symmetry": "B3 (∥ a)", "relative_intensity": 0, "raman_active": true, "kinetic_energy": "O 84%"}, {"frequency_cm-1": 372, "symmetry": "A", "relative_intensity": null, "raman_active": true, "kinetic_energy": "O 89%", "motion": "bends AsO₄ groups"}, {"frequency_cm-1": 388, "symmetry": "B2 (∥ b)", "relative_intensity": 9, "raman_active": true, "kinetic_energy": "O 80%"}, {"frequency_cm-1": 389, "symmetry": "B3 (∥ a)", "relative_intensity": 0, "raman_active": true, "kinetic_energy": "O 85%", "motion": "bends AsO₄ groups"}, {"frequency_cm-1": 391, "symmetry": "B1 (∥ c)", "relative_intensity": 9, "raman_active": true, "kinetic_energy": "O 78%, As 20%", "motion": "bends AsO₄ groups"}, {"frequency_cm-1": 399, "symmetry": "B1 (∥ c)", "relative_intensity": 6, "raman_active": true, "kinetic_energy": "O 90%", "motion": "bends AsO₄ groups"}, {"frequency_cm-1": 404, "symmetry": "A", "relative_intensity": null, "raman_active": true, "kinetic_energy": "O 83%", "motion": "bends AsO₄ groups"}, {"frequency_cm-1": 408, "symmetry": "B2 (∥ b)", "relative_intensity": 0, "raman_active": true, "kinetic_energy": "O 89%", "motion": "bends AsO₄ groups"}, {"frequency_cm-1": 418, "symmetry": "B1 (∥ c)", "relative_intensity": 17, "raman_active": true, "kinetic_energy": "O 74%", "motion": "shifts OH groups"}, {"frequency_cm-1": 423, "symmetry": "B2 (∥ b)", "relative_intensity": 0, "raman_active": true, "kinetic_energy": "O 84%", "motion": "bends AsO₄ groups"}, {"frequency_cm-1": 427, "symmetry": "B3 (∥ a)", "relative_intensity": 0, "raman_active": true, "kinetic_energy": "O 89%"}, {"frequency_cm-1": 427, "symmetry": "A", "relative_intensity": null, "raman_active": true, "kinetic_energy": "O 78%"}, {"frequency_cm-1": 427, "symmetry": "B1 (∥ c)", "relative_intensity": 0, "raman_active": true, "kinetic_energy": "O 81%", "motion": "bends AsO₄ groups"}, {"frequency_cm-1": 449, "symmetry": "A", "relative_intensity": null, "raman_active": true, "kinetic_energy": "O 81%", "motion": "bends AsO₄ groups"}, {"frequency_cm-1": 454, "symmetry": "B3 (∥ a)", "relative_intensity": 19, "raman_active": true, "kinetic_energy": "O 79%", "motion": "bends AsO₄ groups"}, {"frequency_cm-1": 456, "symmetry": "B2 (∥ b)", "relative_intensity": 2, "raman_active": true, "kinetic_energy": "O 82%", "motion": "bends AsO₄ groups"}, {"frequency_cm-1": 459, "symmetry": "B3 (∥ a)", "relative_intensity": 7, "raman_active": true, "kinetic_energy": "O 85%", "motion": "shifts OH groups"}, {"frequency_cm-1": 467, "symmetry": "B1 (∥ c)", "relative_intensity": 2, "raman_active": true, "kinetic_energy": "O 79%", "motion": "bends AsO₄ groups"}, {"frequency_cm-1": 476, "symmetry": "B3 (∥ a)", "relative_intensity": 0, "raman_active": true, "kinetic_energy": "O 84%", "motion": "bends AsO₄ groups"}, {"frequency_cm-1": 477, "symmetry": "A", "relative_intensity": null, "raman_active": true, "kinetic_energy": "O 89%", "motion": "shifts OH groups"}, {"frequency_cm-1": 491, "symmetry": "B1 (∥ c)", "relative_intensity": 0, "raman_active": true, "kinetic_energy": "O 92%", "motion": "shifts OH groups"}, {"frequency_cm-1": 501, "symmetry": "B2 (∥ b)", "relative_intensity": 0, "raman_active": true, "kinetic_energy": "O 91%", "motion": "stretches Ni–O"}, {"frequency_cm-1": 521, "symmetry": "A", "relative_intensity": null, "raman_active": true, "kinetic_energy": "O 75%, Ni 21%", "motion": "shifts OH groups"}, {"frequency_cm-1": 521, "symmetry": "B3 (∥ a)", "relative_intensity": 5, "raman_active": true, "kinetic_energy": "O 75%, Ni 21%", "motion": "shifts OH groups"}, {"frequency_cm-1": 536, "symmetry": "B1 (∥ c)", "relative_intensity": 0, "raman_active": true, "kinetic_energy": "O 73%, Ni 25%", "motion": "shifts OH groups"}, {"frequency_cm-1": 538, "symmetry": "B2 (∥ b)", "relative_intensity": 4, "raman_active": true, "kinetic_energy": "O 70%, Ni 27%", "motion": "shifts OH groups"}, {"frequency_cm-1": 758, "symmetry": "B2 (∥ b)", "relative_intensity": 47, "raman_active": true, "kinetic_energy": "O 85%", "motion": "stretches As–O antisymmetrically"}, {"frequency_cm-1": 758, "symmetry": "B1 (∥ c)", "relative_intensity": 17, "raman_active": true, "kinetic_energy": "O 81%, As 19%", "motion": "stretches As–O antisymmetrically"}, {"frequency_cm-1": 761, "symmetry": "A", "relative_intensity": null, "raman_active": true, "kinetic_energy": "O 83%, As 17%", "motion": "stretches As–O antisymmetrically"}, {"frequency_cm-1": 778, "symmetry": "B3 (∥ a)", "relative_intensity": 31, "raman_active": true, "kinetic_energy": "O 81%, As 19%", "motion": "stretches As–O antisymmetrically"}, {"frequency_cm-1": 780, "symmetry": "A", "relative_intensity": null, "raman_active": true, "kinetic_energy": "O 81%, As 18%", "motion": "stretches As–O antisymmetrically"}, {"frequency_cm-1": 784, "symmetry": "B3 (∥ a)", "relative_intensity": 0, "raman_active": true, "kinetic_energy": "O 88%", "motion": "stretches As–O"}, {"frequency_cm-1": 786, "symmetry": "B2 (∥ b)", "relative_intensity": 0, "raman_active": true, "kinetic_energy": "O 86%", "motion": "stretches As–O"}, {"frequency_cm-1": 786, "symmetry": "B1 (∥ c)", "relative_intensity": 8, "raman_active": true, "kinetic_energy": "O 90%", "motion": "stretches As–O"}, {"frequency_cm-1": 794, "symmetry": "B1 (∥ c)", "relative_intensity": 18, "raman_active": true, "kinetic_energy": "O 81%, As 19%", "motion": "stretches As–O antisymmetrically"}, {"frequency_cm-1": 797, "symmetry": "A", "relative_intensity": null, "raman_active": true, "kinetic_energy": "O 89%", "motion": "stretches As–O"}, {"frequency_cm-1": 801, "symmetry": "B2 (∥ b)", "relative_intensity": 0, "raman_active": true, "kinetic_energy": "O 81%, As 16%", "motion": "stretches As–O antisymmetrically"}, {"frequency_cm-1": 816, "symmetry": "B3 (∥ a)", "relative_intensity": 10, "raman_active": true, "kinetic_energy": "O 89%", "motion": "stretches As–O"}, {"frequency_cm-1": 819, "symmetry": "A", "relative_intensity": null, "raman_active": true, "kinetic_energy": "O 90%", "motion": "stretches As–O"}, {"frequency_cm-1": 828, "symmetry": "B2 (∥ b)", "relative_intensity": 8, "raman_active": true, "kinetic_energy": "O 89%", "motion": "stretches As–O"}, {"frequency_cm-1": 833, "symmetry": "B1 (∥ c)", "relative_intensity": 10, "raman_active": true, "kinetic_energy": "O 88%", "motion": "stretches As–O"}, {"frequency_cm-1": 852, "symmetry": "B3 (∥ a)", "relative_intensity": 0, "raman_active": true, "kinetic_energy": "O 77%, As 20%", "motion": "stretches As–O antisymmetrically"}, {"frequency_cm-1": 925, "symmetry": "A", "relative_intensity": null, "raman_active": true, "kinetic_energy": "H 93%", "motion": "turns OH groups"}, {"frequency_cm-1": 932, "symmetry": "B1 (∥ c)", "relative_intensity": 6, "raman_active": true, "kinetic_energy": "H 93%", "motion": "turns OH groups"}, {"frequency_cm-1": 940, "symmetry": "B3 (∥ a)", "relative_intensity": 3, "raman_active": true, "kinetic_energy": "H 92%", "motion": "turns OH groups"}, {"frequency_cm-1": 942, "symmetry": "B2 (∥ b)", "relative_intensity": 2, "raman_active": true, "kinetic_energy": "H 89%", "motion": "turns OH groups"}, {"frequency_cm-1": 978, "symmetry": "B1 (∥ c)", "relative_intensity": 2, "raman_active": true, "kinetic_energy": "H 95%", "motion": "turns OH groups"}, {"frequency_cm-1": 979, "symmetry": "B2 (∥ b)", "relative_intensity": 0, "raman_active": true, "kinetic_energy": "H 94%", "motion": "turns OH groups"}, {"frequency_cm-1": 983, "symmetry": "B3 (∥ a)", "relative_intensity": 10, "raman_active": true, "kinetic_energy": "H 95%", "motion": "turns OH groups"}, {"frequency_cm-1": 986, "symmetry": "A", "relative_intensity": null, "raman_active": true, "kinetic_energy": "H 94%", "motion": "turns OH groups"}, {"frequency_cm-1": 3497, "symmetry": "B1 (∥ c)", "relative_intensity": 27, "raman_active": true, "kinetic_energy": "H 94%", "motion": "stretches O–H"}, {"frequency_cm-1": 3500, "symmetry": "B2 (∥ b)", "relative_intensity": 100, "raman_active": true, "kinetic_energy": "H 94%", "motion": "stretches O–H"}, {"frequency_cm-1": 3502, "symmetry": "A", "relative_intensity": null, "raman_active": true, "kinetic_energy": "H 94%", "motion": "stretches O–H"}, {"frequency_cm-1": 3508, "symmetry": "B3 (∥ a)", "relative_intensity": 1, "raman_active": true, "kinetic_energy": "H 94%", "motion": "stretches O–H"}]}, "structure": {"cell": {"a": 5.914, "b": 7.431, "c": 8.917}, "sites": [["Ca", "4a", 0.0252, 0.1307, 0.1705], ["Ni", "4a", 0.2444, 0.2576, 0.504], ["H", "4a", 0.0134, 0.9894, 0.4794], ["As", "4a", 0.0168, 0.6174, 0.6823], ["O", "4a", 0.0029, 0.1025, 0.4246], ["O", "4a", 0.0102, 0.938, 0.937], ["O", "4a", 0.0891, 0.7861, 0.5645], ["O", "4a", 0.2322, 0.1461, 0.726], ["O", "4a", 0.2435, 0.6022, 0.7984]], "relaxed_in": "r²SCAN+U (U = 2.4 eV on Ni)", "starting_structure": "a calculated one from the Materials Project"}, "ground_state": {"method": "r²SCAN+U", "program": "dft", "energy_above_hull_meV_per_atom": 0, "magnetic_order": "antiferromagnetic"}, "notes_on_the_results": {"notes": ["The Born charges, as means over directions and each element's atoms, are 2.50 for Ca, 2.09 for Ni, 0.60 for H, 3.48 for As and −1.73 for O. A line's dipole needn't follow from the mean Born charges, since their principal values run from 0.27 to 1.20 for H and from −2.73 to −1.28 for O."]}, "run_times": {"this_property": ["r²SCAN+U finite-difference Γ-point phonons with their ground state (36 atoms, 24 k-points, spin-polarised): 29 min on 16 vCPUs (AMD EPYC).", "r²SCAN+U single point with Berry-phase polarisation, 55 runs (36 atoms, 36 k-points, spin-polarised): 22 to 41 s each on 16 vCPUs (AMD EPYC), summing to 29 min.", "HSE06 single point (36 atoms, 8 k-points, spin-polarised): 61 s on 16 vCPUs (AMD EPYC).", "HSE06 DFPT permittivity and Born charges with their ground state (36 atoms, 8 k-points, further k-points of its own for the field's response, spin-polarised): 7.0 min on 32 vCPUs (AMD EPYC).", "Together these used 19 vCPU-hours."]}}